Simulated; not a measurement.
{"formula": "ScTi2Ga2", "space_group": "P4/mbm", "property": "relaxed structure and formation energy", "method": {"name": "r²SCAN", "program": "dft", "known_error": "On alloys and other crystals with few anions or none in our tests, it missed measured formation enthalpies by 0.05 eV per atom and volumes by 1.5% on average. Its competing phases and elements may have used any of our builds. Put on one zero, their energies agreed within 0.13 meV per atom in nine of ten, but about one magnetic run in fifty ended in another state."}, "notes": ["A learned potential took the relaxation's first steps, and DFT finished it. No distortion of lower symmetry was looked for, except any that an order of spins or orbitals brings, so the crystal may be unstable against one.", "The hull is built from a list of measured and predicted phases of these elements, in the same method. Most of those were relaxed by a learned potential and then loosely by DFT, which in a few left the potential's cell as it was.", "In our tests the cohesive energies of 22 transition metals missed by 0.4 eV per atom on average, and a compound carries its elements' errors in proportion.", "The states at the Fermi level are averaged over about 0.1 eV.", "The formation energy is relative to hcp Sc (ferromagnetic in r²SCAN, unlike the real metal; the moments lower that metal by about 40 meV per Sc atom), ω-Ti (lower in r²SCAN than its usual form) and α-Ga.", "Our list of phases has no other structure of this formula, so none was compared.", "r²SCAN can give a metal moments that are too large, or that the real one lacks, and can choose the wrong order."], "structure": {"cell": {"a": 7.236, "c": 3.391}, "sites": [["Sc", "2a", 0, 0, 0], ["Ti", "4h", 0.1738, 0.6738, 0.5], ["Ga", "4g", 0.3744, 0.8744, 0]], "relaxed_in": "r²SCAN", "before_relaxation": {"source": "a calculated one from the Alexandria database", "space_group": "P4/mbm", "cell": {"a": 7.338, "c": 3.275}, "sites": [["Sc", "2a", 0, 0, 0], ["Ti", "4h", 0.1749, 0.6749, 0.5], ["Ga", "4g", 0.3757, 0.8757, 0]]}}, "values": {"formation_energy_eV_per_atom": -0.469, "energy_above_hull_meV_per_atom": 94, "cohesive_energy_eV_per_atom": 4.28, "band_gap_eV": 0.0, "states_at_fermi_level_per_eV_per_atom": 0.95, "unenhanced_sommerfeld_coefficient_mJ_per_K2_per_mol_of_atoms": 2.25, "density_g_per_cm3": 5.24, "volume_Å3_per_atom": 17.76, "magnetic_order": "antiferromagnetic", "kind_of_order_is_decided_in_this_method": true, "net_moment_μB_per_formula_unit": 0.0, "dimensions_of_bonding": 3, "is_polar": false, "nearest_neighbours_Å": {"Ga–Ga": 2.57, "Ti–Ga": 2.66, "Sc–Ga": 2.86}, "neighbours": {"Sc": "4 Ga at 2.86 Å, 8 Ti at 3.17 Å and 2 Sc at 3.39 Å", "Ti": "6 Ga (2 at 2.66 and 4 at 2.77 Å), 4 Sc at 3.17 Å and 2 Ti at 3.39 Å", "Ga": "1 Ga at 2.57 Å, 6 Ti (2 at 2.66 and 4 at 2.77 Å) and 2 Sc at 2.86 Å"}, "lowest_mixture_of_other_formulas": [{"formula": "Ti5Ga3", "space_group": "I4/mcm", "share_of_atoms": 0.64, "formation_energy_eV_per_atom": -0.507, "structure_is_from": "the Materials Project"}, {"formula": "Sc3Ga2", "space_group": "I4/mcm", "share_of_atoms": 0.2, "formation_energy_eV_per_atom": -0.643, "structure_is_from": "the Materials Project"}, {"formula": "ScGa", "space_group": "Cmcm", "share_of_atoms": 0.16, "formation_energy_eV_per_atom": -0.683, "structure_is_from": "the Materials Project"}], "energy_above_that_mixture_meV_per_atom": 94}, "run_times": {"relaxation_and_ground_state": ["The learned potential PET-MAD, first guess at the structure, which DFT may not use (10 atoms): 12 s on 4 vCPUs (AMD EPYC).", "r²SCAN single point, 12 runs (10 atoms): from 11 s (252 k-points, light settings) to 2.0 min (252 k-points, spin-polarised, light settings) on 4 vCPUs (Intel Xeon), summing to 8.3 min.", "r²SCAN single point, 13 runs (spin-polarised): from 9 s (20 atoms, 128 k-points, light settings) to 34 s (20 atoms, 250 k-points) on 16 vCPUs, summing to 3.8 min.", "r²SCAN relaxation, 3 runs (spin-polarised): from 16 s (10 atoms, 275 k-points, 6 steps) to 41 s (20 atoms, 108 k-points, 6 steps) on 16 vCPUs (AMD EPYC), summing to 82 s.", "r²SCAN single point with band energies (20 atoms, 250 k-points, bands at 88 k-points, spin-polarised): 1.7 min on 16 vCPUs (Intel Xeon).", "Together these used 2.4 vCPU-hours."]}}